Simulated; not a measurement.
{"formula": "KCr(SeO4)2", "space_group": "C2/m", "property": "magnetic ordering temperature, exchange couplings and magnons", "method": {"name": "r²SCAN fit to collinear orders' energies, with a classical Monte Carlo", "program": "The DFT code and UppASD 6.0.2", "known_error": "On insulators in our tests, it came within a quarter of the measured ordering temperature for 8 of 17, and was mostly too high."}, "notes": ["These values belong to the calculated collinear order, which may well not be the real one, and another order would have others.", "The couplings are from the energies of collinear orders, with the relaxed crystal held. 10 runs were made, in cells of up to 24 atoms. The k-meshes have 30 to 36 points.", "The model leaves out anisotropy, which can hold a collinear order against a small gain.", "The Curie–Weiss temperature is much rougher than an ordering temperature, and can have the wrong sign where couplings compete.", "A coupling's neighbours are the number of such pairs that an atom of its first site has, on average.", "With the same couplings, quantum spins S would have mean-field and Curie–Weiss temperatures (S + 1)/S times as large as these classical ones.", "For Cr, Mn, Fe and Ni, r²SCAN's couplings are about 1.2 to 2.2 times too strong (judging by Alaei et al., arXiv:2504.15764). Classical spins order too low, which partly hides that in the temperature.", "The remaining notes are on the crystal's structure and ground state.", "r²SCAN can choose the wrong magnetic order, or give one to a crystal that really has none."], "caution": "Some of these results are doubtful; see the notes after them.", "structure": {"cell": {"a": 8.261, "b": 5.394, "c": 7.913, "beta": 95.54}, "sites": [["K", "2a", 0, 0, 0], ["Cr", "2c", 0, 0, 0.5], ["Se", "4i", 0.3751, 0, 0.6974], ["O", "4i", 0.2375, 0, 0.5319], ["O", "4i", 0.3109, 0, 0.8834], ["O", "8j", 0.0065, 0.2524, 0.318]], "relaxed_in": "r²SCAN", "starting_structure": "a calculated one, made by putting other elements into a structure from the Materials Project or the Crystallography Open Database and relaxing it with the learned potential PET-OMat"}, "values": {"neel_temperature_K": null, "mean_field_temperature_K": null, "curie_weiss_temperature_K": -28, "model_keeps_the_order": false, "magnon_bandwidth_meV": null, "mean_spins_with_what_they_induce_μB": {"Cr": 3.0}, "chief_couplings": [{"pair": "Cr–Cr", "distance_Å": 4.93, "neighbours": 4, "spins": "half opposed", "J_meV": -0.52}, {"pair": "Cr–Cr", "distance_Å": 5.39, "neighbours": 2, "spins": "opposed", "J_meV": -2.6}]}, "ground_state": {"method": "r²SCAN", "program": "dft", "energy_above_hull_meV_per_atom": 0, "magnetic_order": "antiferromagnetic"}, "notes_on_the_results": {"notes": ["They are fitted to E = −Σ J e·e over pairs of unit vectors, so a positive J favours parallel spins. There are 4 couplings, out to 9.0 Å, which take in those of longer bonds. Of the couplings, 2 are too small to tell from none, and taken as none. The fit has no separate term for one bond within that reach, at 8.26 Å, so its coupling is either missing or taken in by others. The fit misses the energies by 0.00 meV per spin, where those energies span 6.2 meV per spin.", "All of one atom's couplings add up to: Cr +5.20 meV. In such a sum each counts as positive where it favours this order. In the model, parallel spins lie 6.2 meV per spin above this order, with the structure held.", "Cooled in UppASD, the model ends in a spiral or canted state, 0.05 meV per spin below this order. That gain is 1.9% of the cooled state's energy. In that state the Cr–Cr pairs at 4.93 Å that are parallel in this order have a mean cosine of −0.10, and the Cr–Cr pairs at 4.93 Å that are opposed in this order have a mean cosine of −0.10.", "In a classical Monte Carlo (UppASD) the cooled state orders at 2.3 K, against 20 K in mean field. Since that state isn't the collinear order that was calculated, neither of its temperatures is given as a value. In one direction its order has next to no stiffness, since its layers or chains are hardly coupled or since couplings cancel, and a lone layer or chain of such spins never quite orders. So the Monte Carlo's figure is only an estimate: the temperature at which the order spreads across the finite sample that was simulated, or across one of its layers. Whether and where the real crystal orders would depend on its anisotropy and on quantum fluctuations, which are left out.", "The remaining notes are on the crystal's structure and ground state.", "Without a U, the gap in r²SCAN of a compound with moments on an open d shell can be several times too narrow."]}, "run_times": {"this_property": ["r²SCAN single point, 8 runs (24 atoms, spin-polarised): from 4 s to 15 s (both of those: 36 k-points) on 16 vCPUs, summing to 69 s.", "r²SCAN single point, 2 runs (24 atoms, 30 k-points, spin-polarised): 13 to 15 s each on 4 vCPUs (AMD EPYC).", "UppASD, classical Heisenberg Monte Carlo temperature scan with the model's ground state (2 spins and 6 couplings per cell, supercells of some thousands of spins): 55 s on 16 vCPUs (AMD EPYC).", "Together these used 35 vCPU-minutes."]}}